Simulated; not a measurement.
{"step": "HI* + Cl* → HCl* + I*", "covered_by": "Cl*, 8 in the cell, or 7.8 a nm²", "face": "Ir(111)", "about": "Part of a network of reactions for the thermal atomic layer deposition of Ir on itself. The slab was cut from the crystal at rev-vdW-DF2's lattice (a = 3.859 Å), and is 11.1 Å thick, with its lowest 67% of atoms held. In rev-vdW-DF2's tests of this slab with Cl, CO and an adatom, a finer k-mesh than the energies' moved an energy of adsorption by up to 0.02 eV (1.0%), a wider cell (where the site was the same) by 0.05 eV (2.3%), and more held layers by 0.06 eV (2.9%), where the percentages are of those energies' mean size.", "method": "Plane-wave PAW DFT in our DFT code. rev-vdW-DF2 made the structures and vibrations, from starts that learned potentials proposed, and r²SCAN+rVV10, optB88-vdW and RPBE are single points on those structures. optB88-vdW is close kin to rev-vdW-DF2, so their agreement shows little. RPBE has no dispersion, so it binds large fragments too weakly, to the slab and to each other. A star marks what is adsorbed. Energies are electronic, with no zero-point energy unless they say so. PET-MAD ran with D3 dispersion. The slab is Ir96, with its lowest 64 atoms held, in a cell of 1.03 nm² by 30 Å, with a dipole correction. Its k-mesh is 2×2 shifted for structures and 3×3 shifted for energies, which are extrapolated from a Gaussian smearing of 0.2 eV. Each energy had a search for lower electronic states. rev-vdW-DF2's also tested for a magnet, and the other methods have spin only where it found one. In a bond or a structure the slab's atoms are marked (s) and the layer's (l), and z is from the slab's highest atom under the layer alone. Atoms count as bonded within 1.22 times the sum of their covalent radii plus 0.1 Å, and hollows of different stacking aren't told apart. Wavenumbers are with the slab held still, so by the reduced mass the stretch of a bond to one of its atoms is too low, by up to about half where that atom is much the lighter. The layer is held still too, so the stretch of a heavy atom's bond to one of its light atoms can be several times too low. The layer's copies are spectators, and whatever the equation names is added to them. Every structure has that same count, which stay whole on the slab but are arranged anew, and its energy is taken against the layer alone, as its own search arranged it, which needn't be the lowest way. What is added can squeeze the spectators into the rest of a small cell, which can cost more than on a wide face at this coverage. Only a metal atom that is added, bare or in a complex, may bond to spectators, and not if one of its ligands is their like. Any other bond to one counts as another species, and so as another step. Whether such a layer would form, or last at a process's temperature, isn't tested here. Each reactant and product is at its lowest found, in a cell of its own with the whole layer.", "the_layer_alone_in_rev-vdW-DF2": {"copies_by_their_bonds": {"Cl to 1 Ir": 4, "Cl to 3 Ir": 4}}, "search": "The learned potential PET-MAD began 36 scans and 80 guesses with the bonds half made, tried tops in 80 further arrangements of the spectators, and refined the lowest. DFT tried 2 of its lowest paths, and a lower one may exist. Moves between sites, of the spectators too, are taken to be faster than the step.", "known_errors": ["Against 15 barriers of small molecules on Ru, Rh, Ir and NiAl, derived from measurements (three are those of functionals that match molecular beams, one of them RPBE), the mean absolute error was 0.41 eV (46% of the mean size) in rev-vdW-DF2, 0.50 (55%) in r²SCAN+rVV10, 0.35 (39%) in optB88-vdW and 0.16 (18%) in RPBE. On average rev-vdW-DF2 put the 7 from the gas 0.56 eV (77%) too low, the 5 splittings on the surface 0.29 eV (31%) too low and the 3 recombinations 0.28 eV (22%) too high. In rev-vdW-DF2, 29 differences between them of over 0.2 eV (0.87 on average) were 58% off, and 86% had the right sign. So rev-vdW-DF2 missed our pass mark (0.2 eV and 25%, with differences under 50% off and 85% right in sign). RPBE met it. Trends between faces are barely tested. No measured case had a halogen, a precursor or a large ligand, or was on Mo or a silicide.", "That check is of clean faces. Among spectators only two values were checked, water's binding among O on Ru and CO's barrier to burning among O on Rh (with 0.44 of a layer, against the measured 0.5), and the mean absolute error was 0.18 eV (20% of the mean size) in rev-vdW-DF2, 0.33 (37%) in r²SCAN+rVV10, 0.18 (21%) in optB88-vdW and 0.27 (30%) in RPBE. These are too few for a pass.", "A lower arrangement may exist. A fragment that is no step's reactant has seldom had such a start.", "Of 161 random states and tops on covered faces, a search twice as long from another seed found one lower by over 0.1 eV for 29 (18%), by 1.12 eV at most, and only a higher one for 25. It found one for 1 of the 2 that had none.", "In 14 random cases with no spin in the narrower cells, VASP's r²SCAN+rVV10 gave the saddles' heights over their two ends within 0.008 eV of this program's on average (1.0% of their mean size), and 0.04 eV at worst."], "outcome": "The top is a saddle that was converged on DFT's forces, with a negative curvature along its mode. DFT relaxations from its two sides gave the structures before and after it. Those could stop at 0.05 eV/Å, so either may be a shelf and no true minimum.", "top_above_the_reactants_eV": {"covered": {"rev-vdW-DF2": 0.93, "r²SCAN+rVV10": 1.11, "optB88-vdW": 1.08, "RPBE": 1.11, "range": "0.18 eV, 17% of their mean size (0.18 eV without RPBE)"}}, "top_above_the_products_eV": {"covered": {"rev-vdW-DF2": 1.73, "r²SCAN+rVV10": 1.85, "optB88-vdW": 1.82, "RPBE": 2.39, "range": "0.66 eV, 34% of their mean size (0.12 eV without RPBE)"}}, "reaction_energy_eV": {"covered": {"rev-vdW-DF2": -0.79, "r²SCAN+rVV10": -0.75, "optB88-vdW": -0.74, "RPBE": -1.28, "range": "0.54 eV, 61% of their mean size (0.05 eV without RPBE)", "signs": "agree"}, "clean": {"rev-vdW-DF2": -0.62, "r²SCAN+rVV10": -0.66, "optB88-vdW": -0.6, "RPBE": -0.67}}, "rates": {"about": "By transition-state theory, at kT/h over the highest in free energy of the top and the two sides, with no tunnelling, diffusion or count of equivalent paths. Where two fragments meet, a constant is per site, and is to be multiplied by both coverages. The adsorbate's atoms vibrate harmonically on a rigid slab, with imaginary modes and those under 50 cm⁻¹ raised to that, which understates the entropy of what is loosely bound. They leave out the layer's own vibrations and the entropy of its arrangements.", "°C": [200, 300, 400], "forward": {"rev-vdW-DF2_zero_point_change_to_the_top_eV": -0.04, "rev-vdW-DF2_prefactor_over_the_top_at_300_°C_per_s": "9.6e+11", "log10_rate_constant_per_s": {"rev-vdW-DF2": [2.5, 4.1, 5.3], "r²SCAN+rVV10": [0.6, 2.6, 4.0], "optB88-vdW": [0.9, 2.8, 4.2], "RPBE": [0.6, 2.6, 4.0], "range": [1.9, 1.5, 1.3], "range_without_RPBE": [1.9, 1.5, 1.3]}}, "backward": {"rev-vdW-DF2_zero_point_change_to_the_top_eV": -0.05, "rev-vdW-DF2_prefactor_over_the_top_at_300_°C_per_s": "8.4e+10", "log10_rate_constant_per_s": {"rev-vdW-DF2": [-6.9, -3.8, -1.7], "r²SCAN+rVV10": [-8.2, -4.9, -2.6], "optB88-vdW": [-7.8, -4.6, -2.3], "RPBE": [-14.0, -9.7, -6.7], "range": [7.1, 5.9, 5.0], "range_without_RPBE": [1.3, 1.1, 0.9]}}}, "in_rev-vdW-DF2": {"apart": {"HI*": "I to 1 Ir", "Cl*": "Cl to 2 Ir", "HCl*": "it lies clear of the slab", "I*": "I to 3 Ir"}, "along_the_path": {"before": {"eV_against_the_top_on_the_structures_mesh": -0.01, "parting_I1–H2_Å": 1.68, "forming_H2–Cl3_Å": 2.38, "bonded": "I to 1 Ir; Cl to 1 Ir"}, "top": {"eV_against_the_top_on_the_structures_mesh": 0.0, "parting_I1–H2_Å": 1.8, "forming_H2–Cl3_Å": 1.86, "bonded": "I to 1 Ir; Cl to 1 Ir"}, "after": {"eV_against_the_top_on_the_structures_mesh": -0.18, "parting_I1–H2_Å": 2.56, "forming_H2–Cl3_Å": 1.34, "bonded": "I to 1 Ir; Cl to 1 Ir"}}, "at_the_top": {"bonds_to_the_slab_Å": {"I1–Ir(s)": [2.77], "Cl3–Ir(s)": [2.41]}, "own_bonds_Å": {"I1–H2": 1.8}, "bader_charge_e": -0.06, "bader_charges_e": {"I1": 0.14, "H2": 0.13, "Cl3": -0.33}, "work_function_eV": {"the_layer_alone": 6.01, "with_it": 5.64}, "wavenumbers_cm-1": "92i 80 87 106 185 226 652 719 871", "to_the_nearest_spectators_Å": ["Cl3–Cl(l) 2.91", "Cl3–Cl(l) 2.95", "Cl3–Cl(l) 3.17"], "structure_Å": "I1 0.00 0.00 2.73; H2 -1.63 0.75 2.62; Cl3 -3.29 1.55 2.37; Ir(s) 0.30 -0.47 0.01; Ir(s) -3.74 1.84 0.03; Cl(l) -1.08 3.35 1.81; Cl(l) -5.37 -0.55 2.30; Cl(l) -5.08 4.16 2.32"}}, "notes": ["HCl* is bound differently on the clean face (Cl to 1 Ir), so the two faces' values are of unlike states."], "doubts": ["Some of these results are doubtful; see the notes after them."], "notes_on_the_results": {"doubts": ["In rev-vdW-DF2 2 of 4 starts of HI* on the clean face didn't stay as they were. The lowest of those became H* + I*, 1.78 eV below the given state, which may be short-lived."]}, "run_times": ["a search for a fragment's layers with the learned potential PET-MAD (112 atoms): 2,053 s on 16 vCPUs (AMD EPYC).", "anneals by molecular dynamics, and relaxations with a learned potential, and not DFT (104 atoms): 101 s on one shared H100.", "relaxations with a learned potential, and not DFT (104 atoms): 1 s on one shared H100.", "rev-vdW-DF2 relaxation of a slab in our DFT code, 5 runs (104 atoms): 65 to 810 s each on 16 vCPUs (AMD EPYC, Intel Xeon).", "rev-vdW-DF2 single point on a slab in our DFT code, with a search for lower electronic states, 4 runs (104 to 107 atoms): 75 to 780 s each on 16 vCPUs (AMD EPYC).", "a search for a fragment's poses with the learned potential PET-MAD (98 atoms): 182 s on 16 vCPUs (AMD EPYC).", "a search for a fragment's poses among spectators with the learned potential PET-MAD (106 atoms): 493 s on 16 vCPUs (AMD EPYC).", "a search for a step's saddles with the learned potential PET-MAD (107 atoms): 1,975 s on 16 vCPUs (AMD EPYC).", "rev-vdW-DF2 search for a saddle and its ends in our DFT code, with the learned potential PET-MAD choosing the steps (107 atoms): 1,593 s on 16 vCPUs (Intel Xeon).", "r²SCAN+rVV10 single point on a slab in our DFT code, with a search for lower electronic states, 2 runs (104 to 107 atoms): 359 to 442 s each on 16 vCPUs (AMD EPYC, Intel Xeon).", "optB88-vdW single point on a slab in our DFT code, with a search for lower electronic states, 2 runs (104 to 107 atoms): 101 to 565 s each on 16 vCPUs (AMD EPYC, Intel Xeon).", "RPBE single point on a slab in our DFT code, with a search for lower electronic states, 2 runs (104 to 107 atoms): 64 to 126 s each on 16 vCPUs (AMD EPYC).", "rev-vdW-DF2 force constants of an adsorbate by finite differences in our DFT code (107 atoms): 704 s on 16 vCPUs (Intel Xeon)."]}